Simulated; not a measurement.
{"series": "Ions by the loss of CF3 from Sb(CF3)ₙ, in the gas", "what_changes": "the number of CF3 ligands, n", "about": "These values are gathered from the members' own records, and the series may have further members that aren't given here. A pair of members is compared in the methods that have both. The methods disagree on it if two put it in opposite orders, each by more than any stated margin, and it's otherwise too close to tell if one is within that margin. Signs are counted likewise. A percentage is null where the mean size is within the margin. Agreement between methods doesn't show that they're right.", "quantities": [{"quantity": "the threshold at 0 K of dissociative attachment, with the electron on what is lost, in eV", "methods_and_checks": ["A threshold is the least energy that an electron has to bring for the parts at rest, with no barrier or resonance calculated, and a negative one means that the step gives out energy. Single points in PySCF, in a triple-zeta basis with diffuse functions (quadruple zeta for CCSD(T)), on ωB97X-D3(BJ) structures, with a shared spin–orbit shift and, unless the value is vertical, zero-point energy. A member may never have been made. Each ion has the lowest form that any start reached. Other isomers weren't searched for, and may lie lower. Thresholds of attachment aren't checked against measurements."], "members": [{"member": "e⁻ + Sb(CF3) → Sb + CF3⁻", "ωB97M-V": 0.3, "PBE0-D3(BJ)": 0.5, "r²SCAN-D4": 0.46, "B2GP-PLYP-D3(BJ)": 0.33, "CCSD(T)": 0.2}, {"member": "e⁻ + Sb(CF3)2 → Sb(CF3) + CF3⁻", "ωB97M-V": 0.41, "PBE0-D3(BJ)": 0.58, "r²SCAN-D4": 0.54, "B2GP-PLYP-D3(BJ)": 0.44, "CCSD(T)": 0.35}, {"member": "e⁻ + Sb(CF3)3 → Sb(CF3)2 + CF3⁻", "ωB97M-V": 0.54, "PBE0-D3(BJ)": 0.7, "r²SCAN-D4": 0.67, "B2GP-PLYP-D3(BJ)": 0.58}], "agreement": {"margin": 0.05, "all methods": {"on_each_member's_sign": {"agree": 3, "disagree": 0}, "on_each_pair's_order": {"agree": 3, "disagree": 0}}, "PBE0-D3(BJ) against ωB97M-V": {"on_each_member's_sign": {"agree": 3, "disagree": 0}, "on_each_pair's_order": {"agree": 3, "disagree": 0}, "mean_difference": 0.177, "mean_absolute_difference_as_percent_of_the_mean_size": 42.4, "mean_absolute_difference_in_changes_between_members_as_percent_of_their_mean_size": 16.7}, "r²SCAN-D4 against ωB97M-V": {"on_each_member's_sign": {"agree": 3, "disagree": 0}, "on_each_pair's_order": {"agree": 3, "disagree": 0}, "mean_difference": 0.14, "mean_absolute_difference_as_percent_of_the_mean_size": 33.6, "mean_absolute_difference_in_changes_between_members_as_percent_of_their_mean_size": 12.5}, "B2GP-PLYP-D3(BJ) against ωB97M-V": {"on_each_member's_sign": {"agree": 3, "disagree": 0}, "on_each_pair's_order": {"agree": 3, "disagree": 0}, "mean_difference": 0.0333, "mean_absolute_difference_as_percent_of_the_mean_size": 8.0, "mean_absolute_difference_in_changes_between_members_as_percent_of_their_mean_size": 4.2}, "CCSD(T) against ωB97M-V": {"on_each_member's_sign": {"agree": 2, "disagree": 0}, "on_each_pair's_order": {"agree": 1, "disagree": 0}, "mean_difference": -0.08, "mean_absolute_difference_as_percent_of_the_mean_size": 22.5, "mean_absolute_difference_in_changes_between_members_as_percent_of_their_mean_size": 36.4}}}, {"quantity": "the threshold at 0 K of dissociative ionisation, in eV", "methods_and_checks": ["A threshold is the least energy that an electron has to bring for the parts at rest, with no barrier or resonance calculated, and a negative one means that the step gives out energy. Single points in PySCF, in a triple-zeta basis with diffuse functions (quadruple zeta for CCSD(T)), on ωB97X-D3(BJ) structures, with a shared spin–orbit shift and, unless the value is vertical, zero-point energy. A member may never have been made. Each ion has the lowest form that any start reached. Other isomers weren't searched for, and may lie lower. The check that follows covers only the members that are marked as within it. On 16 measured thresholds of dissociative ionisation (of halomethanes, three hydrides and three carbonyls), ωB97M-V is off by a mean of 0.25 eV (2.1%), which passes the limit of 3% that was set beforehand, as do its trends."], "members": [{"member": "e⁻ + Sb(CF3) → Sb⁺ + CF3 + 2 e⁻", "note": "One determinant may give only part of the spin–orbit lowering of the free Sb⁺, so thresholds that produce it may be too high.", "ωB97M-V": 10.71, "PBE0-D3(BJ)": 10.73, "r²SCAN-D4": 10.83, "B2GP-PLYP-D3(BJ)": 10.59, "CCSD(T)": 10.68}, {"member": "e⁻ + Sb(CF3)2 → Sb(CF3)⁺ + CF3 + 2 e⁻", "ωB97M-V": 11.22, "PBE0-D3(BJ)": 11.14, "r²SCAN-D4": 11.09, "B2GP-PLYP-D3(BJ)": 11.13, "CCSD(T)": 11.21}, {"member": "e⁻ + Sb(CF3)3 → Sb(CF3)2⁺ (rearranged) + CF3 + 2 e⁻", "note": "Sb(CF3)2⁺ has 1 stretched or broken F–C bond (2.87 Å) and 1 new Sb–F contact at a bonding distance (1.88 Å). So this value isn't comparable with an intact ion's.", "ωB97M-V": 10.96, "PBE0-D3(BJ)": 10.87, "r²SCAN-D4": 10.75, "B2GP-PLYP-D3(BJ)": 10.8}], "agreement": {"margin": 0.05, "all methods": {"on_each_member's_sign": {"agree": 3, "disagree": 0}, "on_each_pair's_order": {"agree": 2, "disagree": 1}}, "PBE0-D3(BJ) against ωB97M-V": {"on_each_member's_sign": {"agree": 3, "disagree": 0}, "on_each_pair's_order": {"agree": 3, "disagree": 0}, "mean_difference": -0.05, "mean_absolute_difference_as_percent_of_the_mean_size": 0.6, "mean_absolute_difference_in_changes_between_members_as_percent_of_their_mean_size": 21.6}, "r²SCAN-D4 against ωB97M-V": {"on_each_member's_sign": {"agree": 3, "disagree": 0}, "on_each_pair's_order": {"agree": 2, "disagree": 1}, "mean_difference": -0.0733, "mean_absolute_difference_as_percent_of_the_mean_size": 1.4, "mean_absolute_difference_in_changes_between_members_as_percent_of_their_mean_size": 64.7}, "B2GP-PLYP-D3(BJ) against ωB97M-V": {"on_each_member's_sign": {"agree": 3, "disagree": 0}, "on_each_pair's_order": {"agree": 3, "disagree": 0}, "mean_difference": -0.123, "mean_absolute_difference_as_percent_of_the_mean_size": 1.1, "mean_absolute_difference_in_changes_between_members_as_percent_of_their_mean_size": 13.7}, "CCSD(T) against ωB97M-V": {"on_each_member's_sign": {"agree": 2, "disagree": 0}, "on_each_pair's_order": {"agree": 1, "disagree": 0}, "mean_difference": -0.02, "mean_absolute_difference_as_percent_of_the_mean_size": 0.2, "mean_absolute_difference_in_changes_between_members_as_percent_of_their_mean_size": 3.9}}}, {"quantity": "the threshold at 0 K of dissociative attachment, with the electron on what remains, in eV", "methods_and_checks": ["A threshold is the least energy that an electron has to bring for the parts at rest, with no barrier or resonance calculated, and a negative one means that the step gives out energy. Single points in PySCF, in a triple-zeta basis with diffuse functions (quadruple zeta for CCSD(T)), on ωB97X-D3(BJ) structures, with a shared spin–orbit shift and, unless the value is vertical, zero-point energy. A member may never have been made. Each ion has the lowest form that any start reached. Other isomers weren't searched for, and may lie lower. Thresholds of attachment aren't checked against measurements."], "members": [{"member": "e⁻ + Sb(CF3) → Sb⁻ + CF3", "ωB97M-V": 1.06, "PBE0-D3(BJ)": 0.94, "r²SCAN-D4": 0.88, "B2GP-PLYP-D3(BJ)": 1.02, "CCSD(T)": 0.99}, {"member": "e⁻ + Sb(CF3)2 → Sb(CF3)⁻ + CF3", "ωB97M-V": 0.37, "PBE0-D3(BJ)": 0.3, "r²SCAN-D4": 0.26, "B2GP-PLYP-D3(BJ)": 0.31, "CCSD(T)": 0.3}, {"member": "e⁻ + Sb(CF3)3 → Sb(CF3)2⁻ + CF3", "ωB97M-V": -0.11, "PBE0-D3(BJ)": -0.15, "r²SCAN-D4": -0.16, "B2GP-PLYP-D3(BJ)": -0.18}], "agreement": {"margin": 0.05, "all methods": {"on_each_member's_sign": {"agree": 3, "disagree": 0}, "on_each_pair's_order": {"agree": 3, "disagree": 0}}, "PBE0-D3(BJ) against ωB97M-V": {"on_each_member's_sign": {"agree": 3, "disagree": 0}, "on_each_pair's_order": {"agree": 3, "disagree": 0}, "mean_difference": -0.0767, "mean_absolute_difference_as_percent_of_the_mean_size": 14.9, "mean_absolute_difference_in_changes_between_members_as_percent_of_their_mean_size": 6.8}, "r²SCAN-D4 against ωB97M-V": {"on_each_member's_sign": {"agree": 3, "disagree": 0}, "on_each_pair's_order": {"agree": 3, "disagree": 0}, "mean_difference": -0.113, "mean_absolute_difference_as_percent_of_the_mean_size": 22.1, "mean_absolute_difference_in_changes_between_members_as_percent_of_their_mean_size": 11.1}, "B2GP-PLYP-D3(BJ) against ωB97M-V": {"on_each_member's_sign": {"agree": 3, "disagree": 0}, "on_each_pair's_order": {"agree": 3, "disagree": 0}, "mean_difference": -0.0567, "mean_absolute_difference_as_percent_of_the_mean_size": 11.0, "mean_absolute_difference_in_changes_between_members_as_percent_of_their_mean_size": 2.6}, "CCSD(T) against ωB97M-V": {"on_each_member's_sign": {"agree": 2, "disagree": 0}, "on_each_pair's_order": {"agree": 1, "disagree": 0}, "mean_difference": -0.07, "mean_absolute_difference_as_percent_of_the_mean_size": 9.8, "mean_absolute_difference_in_changes_between_members_as_percent_of_their_mean_size": 0.0}}}]}